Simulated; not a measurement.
{"formula": "PbBiO2I", "space_group": "I4mm", "property": "spin–orbit splittings at the band edges", "method": {"name": "r²SCAN with spin–orbit coupling", "program": "dft", "known_error": "In our tests on 11 semiconductors with no atom heavier than tellurium, r²SCAN's split-off energies were typically 5% under the measured ones (in Carrier and Wei, arXiv:cond-mat/0403409), while its gaps are usually too narrow, and its spin splittings have had only one test against measurement (Sakano et al., arXiv:1205.3005)."}, "notes": ["The bands, and so the gap, were made self-consistent with spin–orbit coupling, with no atom moved.", "Coordinates of k are in the reciprocal axes of the conventional cell.", "The remaining notes are on the crystal's structure and ground state.", "With spin–orbit coupling a gap in r²SCAN is usually too narrow, so it needn't be nearer the real one than the gap without."], "structure": {"cell": {"a": 4.031, "c": 13.96}, "sites": [["Pb", "2a", 0, 0, 0], ["Bi", "2a", 0, 0, 0.329], ["O", "4b", 0, 0.5, 0.4055], ["I", "2a", 0, 0, 0.6717]], "relaxed_in": "r²SCAN", "starting_structure": "a calculated one from the Materials Project"}, "values": {"r²SCAN_gap_without_the_coupling_eV": 2.2, "r²SCAN_gap_with_the_coupling_eV": 1.62, "valence_top_at": "near k = (0.44, 0, 1)", "conduction_bottom_at": "near k = (0.05, 0.05, 1)", "valence_spin_splitting_meV": 23, "conduction_spin_splitting_meV": 410, "conduction_spin_splitting_coefficient_α_eV_Å": 2.0}, "measured": ["Measured on PbBiO2I (alloy, I4/mmm): band gap 2.34 eV (optical absorption).", "Measured on PbBiO2I (I4/mmm): band gap 1.9 eV."], "ground_state": {"method": "r²SCAN", "program": "dft", "energy_above_hull_meV_per_atom": 17, "magnetic_order": "none"}, "notes_on_the_results": {"notes": ["Without the coupling, neither edge is a threefold level that lies clear of the other bands, so no split-off energy is given.", "Spins at the valence edge: the band's two branches lie 23 meV apart. The edge is a valley away from the k-points at which time reversal makes them meet, so it has no linear coefficient. Of such points the band comes nearest to the edge at the zone-boundary point k = (0.5, 0, 0.5), 17 meV lower, near which its branches part by 2αk, with α of 0.23 eV Å along [0 1 0], 0.07 roughly along [3 0 −1], and next to nothing at right angles to both.", "Spins at the conduction edge: the band's two branches lie 414 meV apart. The edge lies 0.107 Å⁻¹ from the zone-boundary point k = (0, 0, 1), where time reversal makes them meet, and 100 meV lower than the band there. Near that point they part by 2αk, with a linear coefficient α of 1.96 eV Å across [0 0 1] and next to nothing along it. The spins circle round the point at right angles to k, in Rashba's pattern. Their component along any one axis makes up at most 50% of their squared length, with each direction of k weighted by its splitting squared. Rashba's pattern makes up 100% of the spins' squared length, with the same weights.", "The remaining notes are on the crystal's structure and ground state.", "The crystal lies 17 meV per atom above another structure of this formula, one from our own calculations in space group Cmcm.", "Without spin–orbit coupling, a wide gap in r²SCAN of an oxide of Bi is typically within about 10% of the measured edge of absorption."]}, "run_times": {"this_property": ["r²SCAN+SOC single point with band energies (5 atoms, 72 k-points, with a search for the band edges over many further k-points): 23 s on 4 vCPUs (Intel Xeon 6975P-C)."]}}